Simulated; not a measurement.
{"formula": "La7PBr12", "space_group": "R-3", "property": "spin–orbit splittings at the band edges", "method": {"name": "r²SCAN with spin–orbit coupling", "program": "dft", "known_error": "In our tests on 11 semiconductors with no atom heavier than tellurium, r²SCAN's split-off energies were typically 5% under the measured ones (in Carrier and Wei, arXiv:cond-mat/0403409), while its gaps are usually too narrow, and its spin splittings have had only one test against measurement (Sakano et al., arXiv:1205.3005)."}, "notes": ["The bands, and so the gap, were made self-consistent with spin–orbit coupling, with no atom moved.", "The crystal has an inversion, which with time reversal keeps every level twofold, so no band's spins are split.", "Coordinates of k are in the reciprocal axes of the conventional cell."], "caution": "The crystal's structure or ground state is in some doubt; see the notes after the results.", "values": {"r²SCAN_gap_without_the_coupling_eV": 0.06, "r²SCAN_gap_with_the_coupling_eV": 0.06, "valence_top_at": "zone-boundary point k = (0.5, 0, 0.5)", "conduction_bottom_at": "zone-boundary point k = (0.5, 0, 0.5)", "valence_spin_splitting_meV": 0, "valence_spin_splitting_coefficient_α_eV_Å": 0, "conduction_spin_splitting_meV": 0, "conduction_spin_splitting_coefficient_α_eV_Å": 0}, "structure": {"cell": {"a": 15.176, "c": 10.322}, "sites": [["La", "3a", 0, 0, 0], ["La", "18f", 0.0476, 0.1694, 0.3459], ["P", "3b", 0, 0, 0.5], ["Br", "18f", 0.0203, 0.5888, 0.1677], ["Br", "18f", 0.0515, 0.1847, 0.8407]], "relaxed_in": "r²SCAN+rVV10", "starting_structure": "a calculated one from the Alexandria database"}, "ground_state": {"method": "r²SCAN+rVV10", "program": "dft", "energy_above_hull_meV_per_atom": 26, "magnetic_order": "none"}, "notes_on_the_results": {"notes": ["Without the coupling, neither edge is a threefold level that lies clear of the other bands, so no split-off energy is given.", "The remaining notes are on the crystal's structure and ground state.", "In r²SCAN+rVV10, a gap as narrow as this crystal's is often half the real one, or less."]}, "run_times": {"this_property": ["r²SCAN single point (20 atoms, 3×3×3 k-mesh): 18 s on 4 vCPUs (Intel Xeon).", "r²SCAN single point, 2 runs (20 atoms): 9 s (4×4×4 k-mesh) and 19 s (162 k-points) on 16 vCPUs (Intel Xeon).", "r²SCAN single point with band energies, 2 runs (20 atoms, 32 k-points): 11 s (bands at 9 k-points) and 25 s (bands at 42 k-points) on 16 vCPUs (Intel Xeon).", "r²SCAN+SOC single point with band energies (20 atoms, 3×3×3 k-mesh, with a search for the band edges over many further k-points): 46 s on 16 vCPUs (Intel Xeon).", "Together these used 31 vCPU-minutes."]}}